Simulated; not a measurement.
{"material": "amorphous Si₇₉Ca₂₁ oxynitride with 36% N", "nominal_atomic_percent": {"Ca": 8.34, "N": 21.7, "O": 38.57, "Si": 31.39}, "how_its_cells_were_made": "The learned potential PET-MAD-S 1.6 cooled 6 melts of about 102 atoms (starting temperature 3900 to 4200 K) at 85 to 92 K/ps, with its pressure corrected to DFT's, to 45% of their starting temperature, and then to 300 K in a few ps. VASP, in r²SCAN+rVV10 without spin, then relaxed each glass's atoms and volume at 0 K. Springs kept the hot anions from pairing. So fast a quench leaves more disorder than a real glass has, and the composition may really crystallise or unmix.", "cells": 6, "density": {"method": "The volume that VASP's r²SCAN+rVV10 gave after the learned potential's quench.", "known_error": "It was 4% from the measured density (root mean square) in 45 oxide glasses and dense films.", "g_per_cm3": 2.76}, "thermal_conductivity": {"method": "Calculated by the harmonic theory of Allen and Feldman, in r²SCAN+rVV10 without spin, by our plane-wave PAW DFT code. That relaxed each cell's atoms again at its volume, to 0.003 eV/Å, and found its force constants by perturbation theory, at 500 eV and Γ. They were interpolated to 4×4×4 wavevectors, with the long-ranged forces of the Born charges. A mode's diffusivity sums its couplings to the others by the heat flux, and we gave that sum's delta function a Gaussian's standard deviation of 1.4 to 1.5 meV, which is four spacings of the lower half of the modes. The modes have Bose–Einstein statistics, and the structure is frozen at every temperature. Anharmonicity, the long free paths of sound waves, any electrons' heat and a film's interfaces are left out.", "known_error": "It usually reads low, and it failed its check on films. For about 55 bulk oxide glasses at room temperature, it gave a median 0.8 of the measured value, and 0.65 to 1.1 for eight in ten. About a quarter of those were measured as diffusivities, which we multiplied by our own heat capacities. For 19 oxide and nitride films the median was 0.8 too, but that range was 0.5 to 1.6, and it predicted the changes between one laboratory's films no better than assuming none. In–Zn and In–Ga–Zn oxides read 0.45 to 0.75, and no oxide of Hf or Zr could be checked. Other temperatures are nearly unchecked, and the cold values can be much lower still, as Si₃N₄'s was at 100 K.", "numerical_tests": "In tests on three to fourteen oxide cells each, other k-points, a higher cutoff or HSE06 moved the value at 300 K by under 2%. Twice the atoms moved Al₂O₃'s by 2%, and SiO₂'s by −1 ± 8%. VASP's force constants, with our own sum, agreed within 3% in two cells.", "at_300_k_w_per_m_k": 0.965, "its_standard_error_over_the_cells": 0.02, "by_cell_at_300_k_w_per_m_k": {"1": 0.918, "2": 0.942, "3": 0.981, "4": 0.975, "5": 0.917, "6": 1.05}, "thermal_diffusivity_at_300_k_mm2_per_s": 0.49, "by_temperature_w_per_m_k": {"100 K": 0.441, "150 K": 0.641, "200 K": 0.784, "250 K": 0.887, "300 K": 0.965, "400 K": 1.07, "500 K": 1.13, "600 K": 1.17}}, "minimum_thermal_conductivity": {"method": "Cahill and Pohl's formula, for comparison, with the speeds of sound from Voigt's averages of VASP's r²SCAN+rVV10 elastic constants. For those a learned potential proposed how the ions follow a strain.", "known_error": "For about 75 oxides and nitrides, the value at 300 K was a median 1.0 times the measured one, and 0.7 to 1.6 for eight in ten. Such cells' Young's moduli average about a fifth under the measured ones, so the speeds are probably a tenth low.", "longitudinal_and_transverse_speeds_km_per_s": [7.06, 3.97], "at_300_k_w_per_m_k": 1.2, "at_high_temperature_w_per_m_k": 1.5}, "thermodynamics": {"method": "Our harmonic sums over the same r²SCAN+rVV10 modes of our DFT code, at constant volume.", "known_error": "They weren't checked against measurements. They leave out anharmonicity, expansion, the glass transition and the configurational entropy.", "heat_capacity_j_per_g_k": {"100 K": 0.242, "150 K": 0.392, "200 K": 0.519, "250 K": 0.626, "300 K": 0.714, "400 K": 0.845, "500 K": 0.932, "600 K": 0.991}, "vibrational_entropy_at_300_k_j_per_k_and_mole_of_atoms": 13.9, "zero_point_energy_mev_per_atom": 99.1}, "vibrations": {"method": "Our sums over the same harmonic r²SCAN+rVV10 modes and Allen–Feldman diffusivities of our DFT code, with the cells pooled. A participation ratio is 1 where all atoms share a mode's energy equally.", "known_error": "They weren't checked against measurements. In four cells of various glasses, VASP's wavenumbers agreed within about 5 cm⁻¹ (root mean square). So small a cell describes the lowest band poorly, and overstates a localised mode's participation ratio.", "columns": ["per cent of the modes", "their mean diffusivity in mm²/s", "per cent of the conductivity at 300 K", "their mean participation ratio at Γ", "per cent of the infrared intensity at Γ, by the Born charges of every cell"], "by_wavenumber_per_cm": {"0 to 100": [4.2, 0.942, 13.2, 0.23, 0.5], "100 to 200": [12.6, 0.665, 26.8, 0.36, 2.1], "200 to 300": [13.1, 0.565, 21.9, 0.45, 2.7], "300 to 400": [13.1, 0.465, 16.2, 0.48, 4.9], "400 to 500": [11.9, 0.387, 10.7, 0.45, 8.8], "500 to 600": [6.9, 0.276, 3.7, 0.39, 4.4], "600 to 700": [6.2, 0.258, 2.5, 0.3, 5.4], "700 to 800": [7.0, 0.203, 1.8, 0.27, 8.1], "800 to 900": [6.8, 0.18, 1.2, 0.2, 17.9], "900 to 1000": [6.5, 0.198, 1.0, 0.17, 20.7], "1000 to 1100": [6.1, 0.211, 0.7, 0.15, 13.4], "1100 to 1200": [4.1, 0.209, 0.4, 0.1, 7.9], "1200 to 1300": [1.2, 0.109, 0.0, 0.03, 2.6], "1300 to 1400": [0.2, 0.036, 0.0, 0.02, 0.7]}}, "dielectric_response": {"method": "Perturbation theory in r²SCAN+rVV10 by our DFT code, on a shifted 2×2×2 mesh, with the ions' part from the harmonic modes at Γ. One soft mode can dominate that part in a cell, so these are medians over every cell.", "known_error": "These weren't themselves checked against measurements. In 356 oxide cells both constants were a median 2% above those of a method in VASP, whose static constant erred by about 25% against measured oxides. That one was 1.6 to 1.8 times too high for five of nine films with much La or Zr, and only 0.4 to 0.6 of the four highest measured constants, those of Nb₂O₅, SrTa₂O₆, LaLuO₃ and a bismuth borate.", "electronic_dielectric_constant": 2.99, "static_dielectric_constant": 7.87, "mean_born_charges_e": {"Ca": 2.42, "N": -2.17, "O": -1.84, "Si": 3.14}}, "run_times": ["r²SCAN+rVV10 relaxation, perturbation theory with a field and Allen–Feldman sums in our DFT code, 6 runs (100 to 103 atoms): 361 to 448 s each on 16 vCPUs (AMD EPYC)."]}